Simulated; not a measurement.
{"formula": "La2RuZn3", "space_group": "R-3m", "property": "optical response and colour of a metal", "method": {"name": "r²SCAN", "program": "dft", "known_error": "In our tests on 21 metals, its reflectance near 633 nm missed the measured one by 4 percentage points in the median, but by 19 to 28 in copper, TiN and AuAl₂, and in an earlier test by 38 in VN."}, "notes": ["The spectrum is that of independent particles, without local fields or spin–orbit coupling. The free electrons' damping isn't calculated, but taken as 0.1 eV. The transitions between bands are smeared by 0.1 eV, and their lifetimes, which would smooth peaks and dips, are left out.", "A reflectance is a flat surface's at normal incidence, and the colour is that of its mirror reflection in daylight. They and ε are means over polarisations. The film is free-standing and has that mean ε, and the sunlight is AM1.5G. The sphere is far smaller than the wavelength, and a value for a range is a mean over photon energy.", "r²SCAN misplaces the f levels of La, so the transitions from or to them are unreliable.", "The lowest plasmon is taken as the first energy at which ε₁ rises through zero with an ε₂ under 2, or under 5 if that zero is sharp. The strongest peak of energy loss can lie far higher. Over 8 eV ε₁ often grazes zero, so the plasmon can be many eV wide, and another zero could have counted. Its energy hasn't been tested against measurement."], "values": {"unscreened_plasma_energy_of_free_electrons_eV": 4.24, "least_unscreened_plasma_energy_over_polarisations_eV": 3.64, "polarisation_of_plasmon_and_onset": "across c", "lowest_plasmon_eV": 12.08, "interband_onset_eV": null, "reflectance_percent": {"450 nm": 61, "550 nm": 61, "633 nm": 59, "650 nm": 60}, "permittivity_at_633_nm": {"ε1": -3.3, "ε2": 23}, "interband_ε2": {"0.5 eV": 85, "0.75 eV": 40, "1 eV": 39, "1.25 eV": 38, "1.5 eV": 26, "2 eV": 22, "3 eV": 14, "5 eV": 6.3}, "plasmonic_quality_−ε1/ε2_at_633_nm": 0.15, "colour_CIELAB": {"L*": 82, "a*": -1, "b*": 0, "C*": 1}, "sunlight_absorbed_by_an_opaque_piece_percent": 36, "daylight_through_a_10_nm_film_percent": 19, "width_of_hyperbolic_range_eV": 0.0, "absorption_of_a_small_sphere_in_water_um2_per_um3": {"400 to 700 nm": 14, "700 to 1350 nm": 4.8}, "mean_interband_ε2_from_800_to_2500_nm": 41}, "structure": {"cell": {"a": 5.417, "c": 14.03}, "sites": [["La", "6c", 0, 0, 0.3696], ["Ru", "3a", 0, 0, 0], ["Zn", "9d", 0.5, 0, 0.5]], "relaxed_in": "r²SCAN", "starting_structure": "a calculated one from the Alexandria database"}, "ground_state": {"method": "r²SCAN", "program": "dft", "energy_above_hull_meV_per_atom": 95, "magnetic_order": "none"}, "notes_on_the_results": {"notes": ["The free electrons' plasma energy is 4.24 eV (4.5 across c and 3.6 along c). The plasmon is given for light polarised across c, where the crystal conducts best. That polarisation's ε₁ first rises through zero at 1.59 eV, but with an ε₂ of 22 that is too damped to count as a plasmon. The lowest zero that is sharp, or has little loss, is the plasmon at 12.08 eV.", "For light polarised across c, the ε₂ of the transitions between bands is already over 1 at 0.3 eV, the lowest energy that is looked at, so no onset is given. A clear window, in which it stays under 1 just above the plasmon, is looked for only where the plasmon lies under 5 eV.", "At 633 nm, by axis, ε is 2.0 + 23i across c and −14 + 22i along c. Depending on the polarisation, it reflects 54% across c and 69% along c, a contrast of 15 points.", "Between 0.5 and 5 eV, a small sphere of it in water absorbs with its most prominent peak at 4.55 eV, where its cross-section for each volume is 94 μm² per μm³ and ε is −2.6 + 3.5i for the polarisation that absorbs most. The sphere's plasmon needs ε₁ near −3.5 and a small ε₂.", "From 1.60 eV to 2.29 eV, ε₁ is negative for one polarisation and positive for another, and that is the widest of several such stretches. But to count as hyperbolic it has to be larger in size than ε₂ in both, and no such range is 0.05 eV wide. Within that stretch it comes nearest at 2.08 eV, where ε is 2.6 + 23i across c and −13 + 21i along c."]}, "run_times": {"this_property": ["r²SCAN single point with independent-particle optics (6 atoms, 8×8×8 k-mesh, 103 bands, k·p interpolation between the k-points): 51 s on 4 vCPUs (Intel Xeon)."]}}